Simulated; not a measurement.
{"formula": "In3Al13S21", "space_group": "Cm", "property": "band gap under pressure", "method": {"name": "r²SCAN, from cells of slightly less and more volume with the shape and atoms relaxed, at 0 K", "program": "dft", "known_error": "In our tests of r²SCAN on nine mostly stiff crystals without moments, the gap's dE/d ln V was on average 1.0 eV from the measured one and its dE/dP 7 meV per GPa, though a soft crystal's error per GPa can be many times that."}, "notes": ["The remaining notes are on the crystal's structure and ground state.", "The gap in r²SCAN is typically 20 to 30% too narrow, by our tests."], "caution": "Some of these results are doubtful; see the notes after them.", "values": {"gap_slope_with_pressure_meV_per_GPa": null, "gap_slope_with_log_volume_eV": null, "least_direct_gap_slope_with_log_volume_eV": null, "hydrostatic_bulk_modulus_GPa": null}, "structure": {"cell": {"a": 25.414, "b": 14.998, "c": 9.304, "beta": 103.47}, "sites": [["In", "2a", 0, 0, 0], ["In", "2a", 0.0594, 0, 0.5129], ["In", "2a", 0.2755, 0, 0.5801], ["In", "2a", 0.3516, 0, 0.1586], ["In", "2a", 0.627, 0, 0.3152], ["In", "2a", 0.7593, 0, 0.9954], ["Al", "2a", 0.5812, 0, 0.8566], ["Al", "2a", 0.8884, 0, 0.5281], ["Al", "4b", 0.0116, 0.3713, 0.5149], ["Al", "4b", 0.0236, 0.2504, 0.1981], ["Al", "4b", 0.0851, 0.2662, 0.8666], ["Al", "4b", 0.1429, 0.2535, 0.5306], ["Al", "4b", 0.1546, 0.122, 0.1954], ["Al", "4b", 0.2043, 0.1243, 0.8536], ["Al", "4b", 0.2596, 0.3756, 0.5068], ["Al", "4b", 0.2723, 0.2489, 0.1971], ["Al", "4b", 0.3341, 0.254, 0.8647], ["Al", "4b", 0.389, 0.2656, 0.5297], ["Al", "4b", 0.4, 0.3727, 0.1883], ["Al", "4b", 0.453, 0.1267, 0.8539], ["S", "2a", 0.1133, 0, 0.2514], ["S", "2a", 0.2517, 0, 0.9193], ["S", "2a", 0.5005, 0, 0.9326], ["S", "2a", 0.5568, 0, 0.6022], ["S", "2a", 0.8081, 0, 0.603], ["S", "2a", 0.8665, 0, 0.2726], ["S", "4b", -0.0033, 0.3781, 0.274], ["S", "4b", 0.0055, 0.2525, 0.9404], ["S", "4b", 0.063, 0.2523, 0.6131], ["S", "4b", 0.116, 0.2445, 0.2762], ["S", "4b", 0.1269, 0.1331, 0.9401], ["S", "4b", 0.131, 0.3852, 0.9497], ["S", "4b", 0.18, 0.1229, 0.6085], ["S", "4b", 0.1849, 0.3815, 0.5916], ["S", "4b", 0.2415, 0.3764, 0.2614], ["S", "4b", 0.2437, 0.1213, 0.2714], ["S", "4b", 0.2544, 0.2478, 0.9407], ["S", "4b", 0.3105, 0.2534, 0.6079], ["S", "4b", 0.3659, 0.2479, 0.2782], ["S", "4b", 0.3703, 0.3827, 0.9462], ["S", "4b", 0.3759, 0.1237, 0.9218], ["S", "4b", 0.434, 0.1327, 0.6005], ["S", "4b", 0.4387, 0.3819, 0.6085], ["S", "4b", 0.4904, 0.3787, 0.2557]], "relaxed_in": "r²SCAN", "starting_structure": "a guess, made by putting other elements into another crystal's structure, and relaxing or resizing it with learned potentials"}, "ground_state": {"method": "r²SCAN", "program": "dft", "energy_above_hull_meV_per_atom": 7, "band_gap_eV": 3.3, "magnetic_order": "none"}, "notes_on_the_results": {"notes": ["Under pressure the structure rearranges, with atoms moving by up to 0.28 Å, so the numbers that follow may be far off, and don't count as results. With 2% less and more volume (steps of 0.02 in ln V), and the shape and atoms relaxed, the pressure changes by +0.58 and −0.53 GPa, which is a bulk modulus of 27.8 GPa. Each 1% of volume changes a by 0.32%, b by 0.36% and c by 0.30%, and the angles too. The r²SCAN gap changes by −13 meV when squeezed and by +16 meV when stretched, so dE/d ln V is 0.73 eV and dE/dP is −26.1 meV per GPa. The least direct gap changes by −14 meV when squeezed and by +17 meV when stretched, so its dE/d ln V is 0.77 eV and its dE/dP is −27.6 meV per GPa."]}, "run_times": {"this_property": ["r²SCAN relaxation in a fixed cell, 7 runs (74 atoms, 32 k-points): from 76 s (1 step) to 9.2 min (8 steps) on 16 vCPUs, summing to 36 min.", "r²SCAN single point with band energies, 3 runs (74 atoms, 9 k-points): from 40 s to 78 s (both of those: bands at 14 k-points) on 16 vCPUs (Intel Xeon), summing to 3.2 min.", "Together these used 10 vCPU-hours."]}}